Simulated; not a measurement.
{"formula": "Cd3BeSe4", "space_group": "P-43m", "property": "point defect", "of": {"defect": "Se vacancy"}, "method": {"name": "HSE06 supercell at one k-point, with the atoms held where r²SCAN+rVV10 left them after a search in PBEsol, and corrected for its size", "program": "VASP 6.6.1, with our DFT code for the band gap and the permittivities, and pydefect 0.10.1 for the correction", "known_error": "Seven anion vacancies' levels were 0.5 eV from measured ones on average."}, "notes": ["Charges from +2 to −4 were calculated, in a supercell of 48 atoms whose images lie 10.1 Å apart. There, at one mean-value k-point, away from Γ, VASP relaxed 20 defect structures with PBEsol, and then, with r²SCAN+rVV10, the best at each charge that the defect held. A relaxation stops, often at its first step in the second functional, once it is predicted to gain under 4 meV more in the first or 8 meV in the second, and that gain is counted. One that runs out of steps may have up to 50 meV left. The size correction (after Kumagai and Oba) uses a static permittivity of 9.6.", "The remaining notes are on the crystal's structure and ground state.", "The gap in r²SCAN+rVV10 is typically 20 to 30% too narrow, by our tests."], "structure": {"cell": {"a": 5.855}, "sites": [["Cd", "3c", 0, 0.5, 0.5], ["Be", "1a", 0, 0, 0], ["Se", "4e", 0.2238, 0.2238, 0.2238]], "relaxed_in": "r²SCAN+rVV10", "starting_structure": "a calculated one from the Alexandria database"}, "values": {"host_band_gap_eV": 2.12, "stable_charges": [2, 0], "transition_levels": [{"charges": "+2/0", "above_valence_band_eV": 1.01, "below_conduction_band_eV": 1.11}]}, "ground_state": {"method": "r²SCAN+rVV10", "program": "our DFT code", "energy_above_hull_meV_per_atom": 37, "magnetic_order": "none"}, "notes_on_the_results": {"notes": ["VASP then ran HSE06 on three of the defect's structures and on the perfect cell, with the atoms held. Those are the states that were stable in r²SCAN or might become so, and the hybrid hasn't tested any other charge. The valence-band top is the perfect cell's highest level, moved by r²SCAN's step from its k-point to the true top, and the gap of 2.1 eV is HSE06's by our DFT code.", "As the Fermi level rises through the gap, the defect's charge goes from +2 to 0. (+2/0) lies 1.01 eV above the valence-band top and 1.11 eV below the conduction-band bottom. It takes more than one electron at once (negative U), and there the charge +1 lies 0.52 eV higher. No negative state was found to be stable in the gap.", "Counting from the valence-band top, the study from r²SCAN+rVV10's energies, in the same gap, has (+2/0) at 0.74 eV.", "At a charge of +2, its nearest Be (at first 2.27 Å away) moves about 0.65 Å outwards, and its 3 nearest Cd (at first 2.64 Å away) move about 0.55 Å outwards. At a charge of 0, its nearest Be (at first 2.27 Å away) moves about 0.7 Å outwards, and its 3 nearest Cd (at first 2.64 Å away) move about 0.55 Å inwards."]}, "run_times": {"this_property": ["Our DFT code, r²SCAN single point, 2 runs (8 atoms): 6 s (54 k-points) and 11 s (256 k-points) on 4 vCPUs (AMD EPYC).", "Our DFT code, r²SCAN single point with band energies, 2 runs (8 atoms, 54 k-points): 7 s (bands at 6 k-points) and 8 s (bands at 19 k-points) on 4 vCPUs (AMD EPYC).", "Our DFT code, HSE06 single point with band energies (8 atoms, 54 k-points, bands at 1 k-point): 24 s on 16 vCPUs (AMD EPYC).", "Our DFT code, r²SCAN single point with band energies (8 atoms, 5×5×5 k-mesh, bands at 4 k-points): 7 s on 4 vCPUs (AMD EPYC).", "Our DFT code, r²SCAN DFPT Γ-point phonons, permittivity and Born charges with their ground state (8 atoms, 5×5×5 k-mesh, further k-points of its own for the field's response): 39 s on 16 vCPUs (AMD EPYC).", "pydefect, finite-size charge corrections, 24 runs: 2 to 3 s each on 4 vCPUs, summing to 50 s.", "Its runs, timed or not, include those on the perfect crystal, and the semilocal search for the defect's structures."]}}